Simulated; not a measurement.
{"formula": "YSc3Ga2", "space_group": "Immm", "property": "relaxed structure and formation energy", "method": {"name": "r²SCAN", "program": "dft", "known_error": "On alloys and other crystals with few anions or none in our tests, it missed measured formation enthalpies by 0.05 eV per atom and volumes by 1.5% on average. Its competing phases and elements may have used any of our builds. Put on one zero, their energies agreed within 0.13 meV per atom in nine of ten, but about one magnetic run in fifty ended in another state."}, "notes": ["A learned potential took the relaxation's first steps, and DFT finished it. No distortion of lower symmetry was looked for, except any that an order of spins or orbitals brings, so the crystal may be unstable against one.", "The hull is built from a list of measured and predicted phases of these elements, in the same method. Most of those were relaxed by a learned potential and then loosely by DFT, which in a few left the potential's cell as it was.", "In our tests the cohesive energies of 22 transition metals missed by 0.4 eV per atom on average, and a compound carries its elements' errors in proportion.", "The states at the Fermi level are averaged over about 0.1 eV.", "A label such as Sc1 counts that element's sites, in the structure's order.", "The formation energy is relative to hcp Y (ferromagnetic in r²SCAN, unlike the real metal; the moments lower that metal by about 40 meV per Y atom), hcp Sc (ferromagnetic in r²SCAN, unlike the real metal; the moments lower that metal by about 40 meV per Sc atom) and α-Ga."], "caution": "Some of these results are doubtful; see the notes after them.", "values": {"formation_energy_eV_per_atom": -0.467, "energy_above_hull_meV_per_atom": 93, "cohesive_energy_eV_per_atom": 4.11, "band_gap_eV": 0.0, "states_at_fermi_level_per_eV_per_atom": 0.52, "unenhanced_sommerfeld_coefficient_mJ_per_K2_per_mol_of_atoms": 1.23, "density_g_per_cm3": 4.38, "volume_Å3_per_atom": 22.95, "magnetic_order": "ferromagnetic", "kind_of_order_is_decided_in_this_method": true, "net_moment_μB_per_formula_unit": 1.25, "dimensions_of_bonding": 3, "is_polar": false, "nearest_neighbours_Å": {"Ga–Ga": 2.58, "Sc–Ga": 2.73, "Y–Ga": 3.09}, "neighbours": {"Y": "6 Ga (4 at 3.09 and 2 at 3.17 Å), 8 Sc (2 at 3.36, 2 at 3.48 and 4 at 3.54 Å) and 1 Y at 3.60 Å", "Sc1": "4 Ga (2 at 2.73 and 2 at 3.37 Å), 5 Sc (1 at 3.01 and 4 at 3.28 Å) and 2 Y at 3.48 Å", "Sc2": "4 Ga (2 at 2.82, 1 at 2.86 and 1 at 3.20 Å), 5 Sc (2 at 3.24, 2 at 3.28 and 1 at 3.48 Å) and 3 Y (1 at 3.36 and 2 at 3.54 Å)", "Ga1": "1 Ga at 2.58 Å, 4 Sc (2 at 2.73 and 2 at 2.86 Å) and 4 Y at 3.09 Å", "Ga2": "8 Sc (4 at 2.82, 2 at 3.20 and 2 at 3.37 Å) and 2 Y at 3.17 Å"}, "lowest_mixture_of_other_formulas": [{"formula": "Sc2Ga", "space_group": "P6_3/mmc", "share_of_atoms": 0.5, "formation_energy_eV_per_atom": -0.543, "structure_is_by_analogy": true}, {"formula": "YScGa", "space_group": "Pnma", "share_of_atoms": 0.5, "formation_energy_eV_per_atom": -0.575, "structure_is_by_analogy": true}], "energy_above_that_mixture_meV_per_atom": 93}, "structure": {"cell": {"a": 4.31, "b": 8.952, "c": 14.275}, "sites": [["Y", "4i", 0, 0, 0.1262], ["Sc", "4g", 0, 0.3321, 0], ["Sc", "8l", 0, 0.1944, 0.3274], ["Ga", "4h", 0, 0.356, 0.5], ["Ga", "4j", 0.5, 0, 0.2887]], "relaxed_in": "r²SCAN", "before_relaxation": {"source": "a calculated one from the Alexandria database", "space_group": "Immm", "cell": {"a": 4.409, "b": 8.831, "c": 14.223}, "sites": [["Y", "4i", 0, 0, 0.1262], ["Sc", "4g", 0, 0.3311, 0], ["Sc", "8l", 0, 0.1929, 0.329], ["Ga", "4h", 0, 0.3563, 0.5], ["Ga", "4j", 0.5, 0, 0.2942]]}}, "notes_on_the_results": {"notes": ["Another structure of this formula, one from Alexandria in space group Pmc2_1, lies 63 meV per atom below the crystal. That structure has a formation energy of −0.529 eV per atom and 22.7 Å³ per atom, and is listed with 12 atoms in its primitive cell. On its own mesh of k-points, that structure's gap is zero in r²SCAN.", "DFT often gives a metal weak moments that the real one lacks, so this one's may not be real."]}, "run_times": {"relaxation_and_ground_state": ["The learned potential PET-MAD, first guess at the structure, which DFT may not use (12 atoms): 11 s on 4 vCPUs (AMD EPYC).", "r²SCAN single point, 8 runs (12 atoms): from 20 s (135 k-points, light settings) to 2.6 min (135 k-points, spin-polarised, light settings) on 4 vCPUs (Intel Xeon), summing to 9.5 min.", "r²SCAN single point, 16 runs (spin-polarised): from 13 s (12 atoms, 192 k-points, light settings) to 3.4 min (24 atoms, 200 k-points) on 16 vCPUs, summing to 23 min.", "r²SCAN relaxation, 3 runs (spin-polarised, 5 steps): from 44 s (12 atoms, 135 k-points) to 4.7 min (24 atoms, 200 k-points) on 16 vCPUs, summing to 8.0 min.", "r²SCAN single point with band energies (12 atoms, 400 k-points, bands at 160 k-points, spin-polarised): 76 s on 16 vCPUs (Intel Xeon).", "Together these used 9.4 vCPU-hours."]}}